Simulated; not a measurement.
{"step": "dmpd* + O* → CH3C(CH)CHC(CH2)CH3* + OH*", "abbreviations": {"dmpd": "2,4-dimethylpentadienyl, C7H11"}, "face": "Ru(0001)", "about": "Part of a network of reactions for the thermal atomic layer deposition of Ru on itself. The slab was cut from the crystal at rev-vdW-DF2's lattice (a = 2.711, c = 4.276 Å), and is 6.4 Å thick, with its lowest 50% of atoms held. In rev-vdW-DF2's tests of this slab with Cl, CO and an adatom, a finer k-mesh than the energies' moved an energy of adsorption by up to 0.01 eV (0.5%), a wider cell (where the site was the same) by 0.01 eV (0.6%), and more held layers by 0.07 eV (3.3%), where the percentages are of those energies' mean size.", "method": "Plane-wave PAW DFT in our DFT code. rev-vdW-DF2 made the structures and vibrations, from starts that learned potentials proposed, and r²SCAN+rVV10, optB88-vdW and RPBE are single points on those structures. optB88-vdW is close kin to rev-vdW-DF2, so their agreement shows little, and RPBE has no dispersion, so it binds large fragments too weakly. A star marks what is adsorbed. Each fragment is alone in its cell on a clean face, where a film that grows is crowded and rough. Energies are electronic, with no zero-point energy unless they say so. The slab is Ru64, with its lowest 32 atoms held, in a cell of 1.02 nm² by 25 Å, with a dipole correction. Its k-mesh is 2×2 shifted for structures and 3×3 shifted for energies, which are extrapolated from a Gaussian smearing of 0.2 eV. Each energy had a search for lower electronic states. rev-vdW-DF2's also tested for a magnet, and the other methods have spin only where it found one. Wavenumbers are with the slab held still, so by the reduced mass the stretch of a bond to one of its atoms is too low, by up to about half where that atom is much the lighter. Reactants and products are each at their lowest found, and apart, from runs that aren't among those timed here. Atoms count as bonded within 1.22 times the sum of their covalent radii plus 0.1 Å, and hollows of different stacking aren't told apart.", "search": "The learned potential PET-MAD began 18 scans and 40 guesses with the bonds half made, and refined the lowest, which it also tried at 24 other places. Another learned potential climbed from 32 copies of the lowest tops. DFT tried 3 of the lowest paths, and a lower one may exist. Moves between sites and conformers are taken to be faster than the step. One calculator jumped between all these structures, which is the likely cause of any warning on its trajectory's energy.", "known_errors": ["Against 15 barriers of small molecules on Ru, Rh, Ir and NiAl, derived from measurements (three are those of functionals that match molecular beams, one of them RPBE), the mean absolute error was 0.41 eV (46% of the mean size) in rev-vdW-DF2, 0.50 (55%) in r²SCAN+rVV10, 0.35 (39%) in optB88-vdW and 0.16 (18%) in RPBE. On average rev-vdW-DF2 put the 7 from the gas 0.56 eV (77%) too low, the 5 splittings on the surface 0.29 eV (31%) too low and the 3 recombinations 0.28 eV (22%) too high. In rev-vdW-DF2, 29 differences between them of over 0.2 eV (0.87 on average) were 58% off, and 86% had the right sign. So rev-vdW-DF2 missed our pass mark (0.2 eV and 25%, with differences under 50% off and 85% right in sign). RPBE met it. Trends between faces are barely tested. No measured case had a halogen, a precursor or a large ligand, or was on Mo or a silicide.", "A random 162 steps were searched again on PET-MAD alone, about three times as hard and from another seed. In rev-vdW-DF2 its top was over 0.1 eV lower (about 14% of a typical barrier) in 24, and that much higher in 11. Only 10 of the lower ones were converged saddles that lead to the products, and those were at most 0.5 eV lower.", "As a test of the program alone, VASP made r²SCAN+rVV10 single points on the same structures for 1099 steps of smaller fragments without spin. Its barriers differed from our DFT code's by a mean 0.004 eV (0.6% of their mean size), and by at most 0.03."], "outcome": "The top is a saddle that was converged on DFT's forces, with a negative curvature along its mode. DFT relaxations from its two sides gave the structures before and after it. Those could stop at 0.05 eV/Å, so either may be a shelf and no true minimum.", "top_above_the_reactants_eV": {"rev-vdW-DF2": 1.46, "r²SCAN+rVV10": 1.54, "optB88-vdW": 1.51, "RPBE": 1.5, "range": "0.08 eV, 5% of their mean size (0.08 eV without RPBE)"}, "reaction_energy_eV": {"rev-vdW-DF2": 0.29, "r²SCAN+rVV10": 0.35, "optB88-vdW": 0.29, "RPBE": 0.24, "range": "0.11 eV, 38% of their mean size (0.06 eV without RPBE)", "signs": "agree"}, "rates": {"about": "By transition-state theory, at kT/h over the highest in free energy of the top and the two sides, with no tunnelling, diffusion or count of equivalent paths. Where two fragments meet, a constant is per site, and is to be multiplied by both coverages. The adsorbate's atoms vibrate harmonically on a rigid slab, with imaginary modes and those under 50 cm⁻¹ raised to that, which understates the entropy of what is loosely bound.", "°C": [200, 300, 400], "forward": {"rev-vdW-DF2_zero_point_change_to_the_top_eV": -0.15, "rev-vdW-DF2_prefactor_over_the_top_at_300_°C_per_s": "8.4e+12", "log10_rate_constant_per_s": {"rev-vdW-DF2": [-1.0, 1.5, 3.2], "r²SCAN+rVV10": [-1.9, 0.8, 2.6], "optB88-vdW": [-1.6, 1.0, 2.8], "RPBE": [-1.5, 1.1, 2.9], "range": [0.9, 0.7, 0.6], "range_without_RPBE": [0.9, 0.7, 0.6]}}, "backward": {"rev-vdW-DF2_zero_point_change_to_the_top_eV": -0.14, "rev-vdW-DF2_prefactor_over_the_top_at_300_°C_per_s": "8.0e+12", "log10_rate_constant_per_s": {"rev-vdW-DF2": [2.0, 3.9, 5.3], "r²SCAN+rVV10": [1.7, 3.7, 5.1], "optB88-vdW": [1.3, 3.4, 4.8], "RPBE": [1.0, 3.1, 4.6], "range": [1.0, 0.8, 0.7], "range_without_RPBE": [0.7, 0.5, 0.5]}}}, "in_rev-vdW-DF2": {"apart": {"dmpd*": "C to 3 Ru (×2); C to 1 Ru (×3); H to 1 Ru", "O*": "O to 3 Ru", "CH3C(CH)CHC(CH2)CH3*": "C to 3 Ru; H to 1 Ru (×2); C to 1 Ru (×3); C to 2 Ru", "OH*": "O to 3 Ru"}, "along_the_path": {"before": {"eV_against_the_top_on_the_structures_mesh": -1.14, "parting_C12–H13_Å": 1.1, "forming_H13–O19_Å": 2.47, "bonded": "C to 3 Ru; H to 1 Ru; C to 1 Ru (×3); C to 2 Ru; O to 3 Ru"}, "top": {"eV_against_the_top_on_the_structures_mesh": 0.0, "parting_C12–H13_Å": 1.49, "forming_H13–O19_Å": 1.28, "bonded": "C to 3 Ru (×2); C to 1 Ru (×3); H to 1 Ru; O to 3 Ru"}, "after": {"eV_against_the_top_on_the_structures_mesh": -0.93, "parting_C12–H13_Å": 4.23, "forming_H13–O19_Å": 0.97, "bonded": "C to 3 Ru (×2); C to 1 Ru (×3); O to 3 Ru"}}, "at_the_top": {"bonds_to_the_slab_Å": {"C1–Ru(s)": [2.24, 2.39, 2.4], "C4–Ru(s)": [2.11], "C9–Ru(s)": [2.33], "C11–Ru(s)": [2.18], "C12–Ru(s)": [2.16, 2.24, 2.38], "H13–Ru(s)": [1.91], "O19–Ru(s)": [2.05, 2.13, 2.18]}, "own_bonds_Å": {"C1–C4": 1.47, "C4–C5": 1.51, "C4–C9": 1.45, "C9–C11": 1.47, "C11–C12": 1.46, "C11–C15": 1.51}, "bader_charge_e": -1.35, "bader_charges_e": {"C1": -0.29, "C4": -0.07, "C5": 0.03, "C9": -0.12, "C11": -0.07, "C12": -0.47, "C15": 0.03, "O19": -0.94}, "work_function_eV": {"clean": 5.3, "with_it": 4.15}, "d_band_centre_of_the_bonded_atoms_when_clean_eV": -1.46, "largest_move_of_a_slab_atom_Å": 0.11, "wavenumbers_cm-1": "1568i 94 104 146 170 187 216 227 266 281 295 301 313 345 402 419 431 465 490 539 590 656 707 756 849 867 951 971 988 995 1022 1033 1046 1100 1160 1211 1257 1272 1296 1349 1352 1366 1391 1408 1416 1425 1429 2573 2590 2710 2822 2880 2902 2935 2965 2994 3043", "structure_Å": "C1 0.00 0.00 1.78; H2 -0.16 1.06 2.11; H3 -0.91 -0.61 2.06; C4 1.30 -0.54 2.22; C5 2.19 0.33 3.06; H6 2.27 1.35 2.64; H7 1.77 0.42 4.07; H8 3.21 -0.08 3.15; C9 1.46 -1.97 2.07; H10 0.56 -2.59 2.28; C11 2.72 -2.72 2.20; C12 3.95 -2.19 1.63; H13 4.63 -0.88 1.81; H14 4.87 -2.73 2.02; C15 2.75 -3.88 3.16; H16 1.82 -4.47 3.09; H17 3.60 -4.55 2.94; H18 2.85 -3.52 4.20; O19 5.49 -0.01 1.42; Ru(s) -1.44 -0.76 0.02; Ru(s) 1.31 -0.73 0.11; Ru(s) -0.05 1.62 0.02; Ru(s) 2.66 -3.12 0.05; Ru(s) 5.39 -3.16 0.01; Ru(s) 3.99 -0.75 0.02; Ru(s) 6.81 -0.78 0.06; Ru(s) 5.37 1.62 0.06"}}, "run_times": ["a search for a fragment's poses with the learned potential PET-MAD (82 atoms): 250 s on 16 vCPUs (AMD EPYC).", "a search for a step's saddles with the learned potential PET-MAD (83 atoms): 1,579 s on 16 vCPUs (AMD EPYC).", "rev-vdW-DF2 search for a saddle and its ends in our DFT code, with the learned potential PET-MAD choosing the steps, 2 runs (83 atoms): 280 to 522 s each on 16 vCPUs (AMD EPYC).", "rev-vdW-DF2 relaxation of a slab in our DFT code (64 atoms): 29 s on 16 vCPUs (AMD EPYC).", "rev-vdW-DF2 single point on a slab in our DFT code, with a search for lower electronic states, 3 runs (64 to 83 atoms): 18 to 326 s each on 16 vCPUs (AMD EPYC).", "r²SCAN+rVV10 single point on a slab in our DFT code, with a search for lower electronic states, 2 runs (64 to 83 atoms): 115 to 142 s each on 16 vCPUs (AMD EPYC).", "optB88-vdW single point on a slab in our DFT code, with a search for lower electronic states, 2 runs (64 to 83 atoms): 35 to 46 s each on 16 vCPUs (AMD EPYC).", "RPBE single point on a slab in our DFT code, with a search for lower electronic states, 2 runs (64 to 83 atoms): 31 to 53 s each on 16 vCPUs (AMD EPYC).", "searches for saddles and their ends with a learned potential, and not DFT (83 atoms): 13 s on one shared H100.", "rev-vdW-DF2 force constants of an adsorbate by finite differences in our DFT code, 4 runs (83 atoms): 335 to 407 s each on 16 vCPUs (AMD EPYC)."]}